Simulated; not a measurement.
{"formula": "W2MoCr", "space_group": "P4/mmm", "property": "magnetic ground state among collinear orders", "method": {"name": "r²SCAN", "program": "dft", "known_error": "On metals of V to Ni other than oxides and halides in our tests, it told rightly whether a magnet has a net moment or is an antiferromagnet in 82 of 96, made strong magnets' net moments 14% too large on average, and gave moments to 13 of 22 that have no magnetic order. Its competing phases and elements may have used any of our builds. Put on one zero, their energies agreed within 0.13 meV per atom in nine of ten, but about one magnetic run in fifty ended in another state."}, "notes": ["The moments are spins alone, and a site's is that within a sphere whose radius is about 0.4 of its atom's shortest bond.", "The values with spin–orbit coupling rest on a further run, with no atom moved and the spins started along c. All the others leave it out.", "Moments that are too large can reverse the polarisation's sign, as they do in iron.", "r²SCAN puts the magnetic metals Cr, Fe and Co too low in energy beside many of their compounds, so one that has been made can seem unstable, most of all where that element is among its competing phases.", "In our tests r²SCAN made most magnetic metals' net moments too large, a few by over half. A weak moment can be several times too large, and even a large one may not be real."], "caution": "Some of these results are doubtful; see the notes after them.", "values": {"magnetic_order": "ferromagnetic", "kind_of_order_is_decided_in_this_method": false, "net_moment_μB_per_formula_unit": 0.09, "magnetisation_T": 0.018, "site_moments_μB": {"W": -0.05, "Mo": 0.05, "Cr": 0.16}, "spin_polarisation_at_fermi_level_percent": -12, "with_spin_orbit": {"sizes_of_spin_moments_μB": {"Cr": 0.17}, "net_spin_moment_μB_per_formula_unit": 0.1}, "without_it_on_the_same_k_points": {"sizes_of_spin_moments_μB": {"Cr": 0.2}, "net_spin_moment_μB_per_formula_unit": 0.11}}, "structure": {"cell": {"a": 3.09, "c": 6.178}, "sites": [["W", "2g", 0, 0, 0.2589], ["Mo", "1c", 0.5, 0.5, 0], ["Cr", "1d", 0.5, 0.5, 0.5]], "relaxed_in": "r²SCAN", "starting_structure": "a calculated one from the Alexandria database"}, "ground_state": {"method": "r²SCAN", "program": "dft", "energy_above_hull_meV_per_atom": 109}, "notes_on_the_results": {"notes": ["The polarisation is averaged over about 0.1 eV, and is negative since it favours the minority spin.", "The magnetic order is undecided, since the lowest states are too close to rank with confidence. The values are for one of them. DFT often gives a metal weak moments that the real one lacks, so this one's may not be real.", "This is the lowest state found from 12 collinear starts. With the two compared states relaxed and with the full k-points, the best other state, which has no moments, lies 0.7 meV per Cr higher."]}}